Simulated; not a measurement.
{"formula": "K2CaMgBi2", "space_group": "P-4m2", "property": "refractive index and optical absorption", "method": {"name": "r²SCAN with spin–orbit coupling, by independent particles, with the shift that would give HSE06's gap without the coupling, and without excitons, local fields or phonons", "program": "dft", "known_error": "In our tests it missed 15 measured gaps of compounds of Tl, Pb or Bi by 0.4 eV on average, mostly too low, and eight refractive indices were 4% too high."}, "notes": ["Each transition is smeared by 0.1 eV, which limits how well an onset is placed.", "The remaining notes are on the crystal's structure and ground state.", "The ground state's two gaps alone don't show whether spin–orbit coupling has inverted the bands.", "Without spin–orbit coupling, the gap in r²SCAN+rVV10 of a compound of Pb, Bi or Po can be far wider than the real one, as it is in PbTe and Bi₂Te₃.", "With spin–orbit coupling a gap in r²SCAN+rVV10 is usually too narrow, unless the bands are inverted, so it needn't be nearer the real one than the gap without."], "structure": {"cell": {"a": 5.086, "c": 8.408}, "sites": [["K", "2g", 0, 0.5, 0.3567], ["Ca", "1a", 0, 0, 0], ["Mg", "1b", 0.5, 0.5, 0], ["Bi", "2g", 0, 0.5, 0.788]], "relaxed_in": "r²SCAN+rVV10", "starting_structure": "a calculated one from the Open Quantum Materials Database"}, "values": {"refractive_index_at_long_wavelengths": 2.91, "electronic_permittivity": 8.49, "refractive_index_at_589_nm": 3.56, "refractive_index_at_589_nm_by_polarisation": {"across c": 3.57, "along c": 3.53}, "birefringence_at_long_wavelengths": 0.102, "birefringence_at_589_nm": 0.048, "abbe_number": null, "onset_of_direct_absorption_at_1_per_μm_eV": 0.94, "onset_above_band_gap_eV": 0.18, "onset_of_direct_absorption_at_10_per_μm_eV": 1.93, "direct_absorption_at_589_nm_per_μm": 16, "efficiency_of_an_ideal_solar_cell_0.5_μm_thick_by_direct_absorption_percent": 22.1}, "ground_state": {"method": "r²SCAN+rVV10", "program": "dft", "energy_above_hull_meV_per_atom": 4, "magnetic_order": "none"}, "notes_on_the_results": {"notes": ["Every transition is moved up by 0.05 eV, which without the coupling would make the least direct gap 1.20 eV, as in HSE06. The coupling narrows r²SCAN's least direct gap by 0.44 eV, to 0.71 eV, which the shift makes 0.76 eV. It narrows r²SCAN's band gap by 0.44 eV, and the same change turns the 1.20 eV in HSE06 into 0.76 eV.", "Some polarisation reaches 1 per μm at 0.86 eV, and at 1.07 eV all of them do, a spread of 0.21 eV. By axis, it is first reached at 0.86 eV across c and 1.07 eV along c.", "Up to 8 eV, the mean ε₂, smoothed by 0.1 eV, has a peak of 13 at 3.4 eV.", "Light of 589 nm lies above the direct gap, so the index there is the real part of a complex one, which we haven't tested and which can change fast with the wavelength. The mean index doesn't rise from 656 nm to 486, where it is 3.50 and 3.47, so it has no Abbe number.", "Sunlight (AM1.5G) offers 57.1 mA/cm² above the band gap of 0.76 eV, of which a film 500 nm thick on a mirror, with no reflection at its front, absorbs 50.4. With only the radiative loss of a perfect absorber with that gap, a film's efficiency would be 22.1%.", "Without the coupling, by the same functional and shift, absorption would reach 1 per μm at 1.28 eV, which is 0.08 eV above its band gap of 1.20 eV; the spread between polarisations would be 0.27 eV; at 589 nm the absorption would be 7.6 per μm and the index 3.45; a film's efficiency would be 30.1%."]}, "run_times": {"this_property": ["r²SCAN single point, 2 runs (6 atoms): 10 s (192 k-points) and 13 s (75 k-points) on 4 vCPUs (Intel Xeon).", "r²SCAN single point with band energies, 4 runs (6 atoms, 75 k-points): from 6 s (bands at 4 k-points) to 18 s (bands at 39 k-points) on 4 vCPUs (Intel Xeon), summing to 36 s.", "HSE06 single point with band energies (6 atoms, 64 k-points, bands at 1 k-point): 12 s on 16 vCPUs (AMD EPYC).", "r²SCAN+SOC single point with band energies (6 atoms, 75 k-points, with a search for the band edges over many further k-points): 9 s on 16 vCPUs (AMD EPYC).", "r²SCAN+SOC single point with independent-particle optics (6 atoms, 128 k-points, 8,192-point k-mesh for the optics, 154 bands): 4.9 min on 16 vCPUs (AMD EPYC).", "r²SCAN single point with independent-particle optics (6 atoms, 128 k-points, 8,192-point k-mesh for the optics, 77 bands): 66 s on 16 vCPUs (AMD EPYC).", "r²SCAN single point with independent-particle optics (6 atoms, 72 k-points, 77 bands, k·p interpolation between the k-points): 24 s on 4 vCPUs (AMD EPYC).", "Together these used 1.8 vCPU-hours."]}}